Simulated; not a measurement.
{"formula": "Tl4PbTe3", "space_group": "I4/mcm", "property": "formation and cohesive energy", "units": {"formation energy": "eV per atom", "cohesive energy": "eV per atom"}, "notes": ["The measured volume is a single paper's, mostly at room temperature, and other papers' can differ from it by 1 or 2%.", "These energies are for 0 K, without zero-point motion, and without spin–orbit coupling unless their method names it.", "The starting structure is a measured one from the Crystallography Open Database, with 16 atoms in the primitive cell.", "A method without structure_from relaxed the crystal itself. Its time sums all of its runs on this crystal, with any search of magnetic orders. A method with structure_from starts from that ground state, whose runs its time leaves out, and so does one with relaxed_again_from, which then relaxes the crystal by its own method. Runs on elements and free atoms, which many crystals share, are mostly left out too. Machines differ, so like runs' times can differ severalfold. K-points are counted before symmetry."], "calculated": {"the local density approximation": [{"method": "LDA", "program": "our DFT code", "notes": ["Its PAW files were made for PBE, and in tests two programs' LDA formation energies typically differed by 0.01 eV per atom, and by 0.02 in oxides."], "values": {"formation energy": -0.272}, "volume_above_measured_percent": -6.3, "vCPU_hours": 0.36, "longest_run": "Our DFT code, LDA single point with band energies (16 atoms, 75 k-points, bands at 25 k-points): 32 s on 4 vCPUs (Intel Xeon)"}], "GGAs": [{"method": "AM05", "program": "VASP 6.6.1", "values": {"formation energy": -0.294}, "volume_above_measured_percent": -0.5}, {"method": "BLYP", "program": "our DFT code", "values": {"formation energy": -0.369}, "volume_above_measured_percent": 19.7, "vCPU_hours": 0.21, "longest_run": "Our DFT code, BLYP single point with band energies (16 atoms, 75 k-points, bands at 12 k-points): 25 s on 4 vCPUs (Intel Xeon)"}, {"method": "PBE", "program": "VASP 6.6.1", "values": {"formation energy": -0.328}, "volume_above_measured_percent": 6.6}, {"method": "PBE", "program": "our DFT code", "values": {"formation energy": -0.328}, "volume_above_measured_percent": 6.6, "vCPU_hours": 0.22, "longest_run": "Our DFT code, PBE single point with band energies (16 atoms, 75 k-points, bands at 3 k-points): 24 s on 4 vCPUs (Intel Xeon)"}, {"method": "PBEsol", "program": "our DFT code", "values": {"formation energy": -0.289}, "volume_above_measured_percent": -2.3, "vCPU_hours": 0.39, "longest_run": "Our DFT code, PBEsol single point with band energies (16 atoms, 75 k-points, bands at 31 k-points): 40 s on 4 vCPUs (Intel Xeon)"}, {"method": "PBEsol", "program": "VASP 6.6.1", "values": {"formation energy": -0.289}, "volume_above_measured_percent": -2.3}, {"method": "revPBE", "program": "our DFT code", "values": {"formation energy": -0.348}, "volume_above_measured_percent": 11.9, "vCPU_hours": 0.24, "longest_run": "Our DFT code, revPBE single point with band energies (16 atoms, 75 k-points, bands at 3 k-points): 23 s on 4 vCPUs (Intel Xeon)"}, {"method": "RPBE", "program": "our DFT code", "values": {"formation energy": -0.348}, "volume_above_measured_percent": 14.3, "vCPU_hours": 0.21, "longest_run": "Our DFT code, RPBE single point with band energies (16 atoms, 75 k-points, bands at 3 k-points): 22 s on 4 vCPUs (Intel Xeon)"}], "GGAs with dispersion forces": [{"method": "BEEF-vdW", "program": "VASP 6.6.1", "values": {"formation energy": -0.354}, "volume_above_measured_percent": 11.6}, {"method": "optB86b-vdW", "program": "VASP 6.6.1", "values": {"formation energy": -0.323}, "volume_above_measured_percent": 1.6}, {"method": "optB88-vdW", "program": "VASP 6.6.1", "values": {"formation energy": -0.342}, "volume_above_measured_percent": 4.9}, {"method": "PBE+D3", "program": "our DFT code", "values": {"formation energy": -0.312}, "volume_above_measured_percent": 0.2, "vCPU_hours": 0.63, "longest_run": "Our DFT code, PBE+D3 single point with band energies (16 atoms, 5×5×5 k-mesh, bands at 61 k-points): 44 s on 16 vCPUs (AMD EPYC)"}, {"method": "rev-vdW-DF2", "program": "VASP 6.6.1", "values": {"formation energy": -0.322}, "volume_above_measured_percent": 2.5}, {"method": "revPBE+D3", "program": "our DFT code", "values": {"formation energy": -0.311}, "volume_above_measured_percent": -0.9, "vCPU_hours": 0.48, "longest_run": "Our DFT code, revPBE+D3 single point with band energies (16 atoms, 5×5×5 k-mesh, bands at 155 k-points): 34 s on 16 vCPUs (AMD EPYC)"}, {"method": "rVV10", "program": "VASP 6.6.1", "values": {"formation energy": -0.321}, "volume_above_measured_percent": 7.2}, {"method": "vdW-DF-cx", "program": "VASP 6.6.1", "values": {"formation energy": -0.309}, "volume_above_measured_percent": -1.1}, {"method": "vdW-DF2", "program": "VASP 6.6.1", "values": {"formation energy": -0.384}, "volume_above_measured_percent": 20.8}, {"method": "vdW-DF3-opt2", "program": "VASP 6.6.1", "values": {"formation energy": -0.318}, "volume_above_measured_percent": 1.6}], "meta-GGAs": [{"method": "LAK", "program": "VASP 6.6.1", "values": {"formation energy": -0.416}, "volume_above_measured_percent": 16.9}, {"method": "MS2", "program": "VASP 6.6.1", "values": {"formation energy": -0.289}, "volume_above_measured_percent": -2.0}, {"method": "OFR2", "program": "VASP 6.6.1", "notes": ["In our tests this functional took one or more elements, which it isn't run on, to energies that seem too low by over 0.1 eV per atom. A compound could do the same."], "values": {"formation energy": -0.363}, "volume_above_measured_percent": -0.4}, {"method": "revTPSS", "program": "VASP 6.6.1", "notes": ["In our tests this functional took one or more elements, which it isn't run on, to energies that seem too low by over 0.1 eV per atom. A compound could do the same."], "values": {"formation energy": -0.32}, "volume_above_measured_percent": 0.0}, {"method": "r²SCAN", "program": "our DFT code", "values": {"formation energy": -0.406, "cohesive energy": 2.65}, "volume_above_measured_percent": 4.5, "vCPU_hours": 0.2, "longest_run": "Our DFT code, r²SCAN relaxation (16 atoms, 75 k-points, 5 steps): 17 s on 16 vCPUs (AMD EPYC)"}, {"method": "r²SCAN", "program": "VASP 6.6.1", "values": {"formation energy": -0.408, "cohesive energy": 2.65}, "volume_above_measured_percent": 4.5}, {"method": "r²SCAN", "program": "ABINIT 10.8.3", "values": {"formation energy": -0.414}, "volume_above_measured_percent": 4.6}, {"method": "r²SCAN+D3", "program": "our DFT code", "values": {"formation energy": -0.4}, "volume_above_measured_percent": 1.6, "vCPU_hours": 0.25, "longest_run": "Our DFT code, r²SCAN+D3 single point with band energies (16 atoms, 75 k-points, bands at 3 k-points): 24 s on 4 vCPUs (Intel Xeon)"}, {"method": "r²SCAN+D4", "program": "our DFT code", "values": {"formation energy": -0.403}, "volume_above_measured_percent": 2.7, "vCPU_hours": 0.24, "longest_run": "Our DFT code, r²SCAN+D4 single point (16 atoms, 16 k-points, spin-polarised): 20 s on 4 vCPUs (Intel Xeon)"}, {"method": "r²SCAN+rVV10", "program": "our DFT code", "values": {"formation energy": -0.394, "cohesive energy": 2.9}, "volume_above_measured_percent": 1.1, "vCPU_hours": 0.26, "longest_run": "Our DFT code, r²SCAN+rVV10 single point (16 atoms, 16 k-points, spin-polarised): 23 s on 4 vCPUs (AMD EPYC)"}, {"method": "r²SCAN-L", "program": "VASP 6.6.1", "notes": ["In our tests this functional took one or more elements, which it isn't run on, to energies that seem too low by over 0.1 eV per atom. A compound could do the same."], "values": {"formation energy": -0.419}, "volume_above_measured_percent": 6.3}, {"method": "SCAN", "program": "VASP 6.6.1", "values": {"formation energy": -0.32}, "volume_above_measured_percent": 2.6}, {"method": "r²SCAN+rVV10, corrected for spin–orbit coupling", "program": "our DFT code", "structure_from": "r²SCAN+rVV10", "spin_orbit_shift_from": {"formation energy": "r²SCAN+rVV10+SOC in our DFT code"}, "values": {"formation energy": -0.326}, "vCPU_hours": 0.19, "longest_run": "Our DFT code, r²SCAN+rVV10+SOC single point with band energies (16 atoms, 3×3×3 k-mesh, with a search for the band edges over many further k-points): 23 s on 16 vCPUs (AMD EPYC)"}, {"method": "r²SCAN, corrected for spin–orbit coupling", "program": "our DFT code", "structure_from": "r²SCAN", "spin_orbit_shift_from": {"formation energy": "r²SCAN+SOC in our DFT code"}, "values": {"formation energy": -0.336}, "vCPU_hours": 0.36, "longest_run": "Our DFT code, r²SCAN+SOC single point with band energies (16 atoms, 3×3×3 k-mesh, bands at 9 k-points): 46 s on 16 vCPUs (AMD EPYC)"}], "hybrid functionals": [{"method": "B3LYP", "program": "our DFT code", "values": {"formation energy": -0.418}, "volume_above_measured_percent": 15.6, "vCPU_hours": 1.3, "longest_run": "Our DFT code, B3LYP relaxation (16 atoms, 16 k-points, 5 steps): 2.0 min on 16 vCPUs (Intel Xeon)"}, {"method": "HSE06", "program": "our DFT code", "values": {"formation energy": -0.375}, "volume_above_measured_percent": 4.5, "vCPU_hours": 0.78, "longest_run": "Our DFT code, HSE06 relaxation (16 atoms, 16 k-points, 4 steps): 80 s on 16 vCPUs (AMD EPYC)"}, {"method": "HSE06", "program": "VASP 6.6.1", "values": {"formation energy": -0.384}, "volume_above_measured_percent": 4.1}, {"method": "HSE06+D3", "program": "our DFT code", "values": {"formation energy": -0.353}, "volume_above_measured_percent": -4.4, "vCPU_hours": 2.5, "longest_run": "Our DFT code, HSE06 single point with band energies (16 atoms, 3×3×3 k-mesh, bands at 3 k-points): 94 s on 16 vCPUs (AMD EPYC)"}, {"method": "HSEsol", "program": "our DFT code", "values": {"formation energy": -0.346}, "volume_above_measured_percent": -1.5, "vCPU_hours": 9.1, "longest_run": "Our DFT code, HSEsol relaxation (16 atoms, 32 k-points, 5 steps): 9.2 min on 32 vCPUs (Intel Xeon)"}, {"method": "PBE0", "program": "our DFT code", "values": {"formation energy": -0.395}, "volume_above_measured_percent": 4.6, "vCPU_hours": 1.3, "longest_run": "Our DFT code, PBE0 single point (16 atoms, 3×3×3 k-mesh): 86 s on 16 vCPUs (AMD EPYC)"}, {"method": "r²SCAN0", "program": "our DFT code", "values": {"formation energy": -0.451}, "volume_above_measured_percent": 4.2, "vCPU_hours": 1.1, "longest_run": "Our DFT code, r²SCAN0 single point with band energies (16 atoms, 3×3×3 k-mesh, bands at 3 k-points): 91 s on 16 vCPUs (Intel Xeon)"}, {"method": "r²SCANh", "program": "our DFT code", "values": {"formation energy": -0.426}, "volume_above_measured_percent": 4.5, "vCPU_hours": 0.86, "longest_run": "Our DFT code, r²SCANh single point (16 atoms, 3×3×3 k-mesh): 51 s on 16 vCPUs (AMD EPYC)"}, {"method": "HSE06, corrected for spin–orbit coupling", "program": "our DFT code", "structure_from": "HSE06", "spin_orbit_shift_from": {"formation energy": "r²SCAN+SOC in our DFT code"}, "values": {"formation energy": -0.306}, "vCPU_hours": 23, "longest_run": "Our DFT code, HSE06+SOC single point with band energies (16 atoms, 3×3×3 k-mesh, bands at 15 k-points): 22 min on 16 vCPUs (Intel Xeon)"}]}}